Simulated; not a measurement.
{"formula": "FeO", "space_group": "P2_1/m", "property": "the elastic constants, and the bulk, shear and Young's moduli", "method": {"name": "small strains, starting from the crystal as relaxed in AM05", "program": "VASP 6.6.1", "run_in": "AM05", "as_run": ["VASP strained the relaxed crystal, in AM05."], "in_general": "The cell is strained slightly along each independent direction, its atoms are relaxed, and the elastic constants are read from the stresses, in the ground state's own method and magnetic order. The moduli are Hill's means for a dense polycrystal at 0 K. They say how a perfect crystal gives at first, and nothing of when it yields or breaks. Our DFT code, VASP or ABINIT gives the forces and stresses, and our own scripts fit the constants to them. Outside our DFT code they also relax the atoms, and they correct VASP's stress for its cutoff.", "caveats": ["The ground state's runs didn't search the filling of the open d or f shell, so a state of lower energy, perhaps with a gap, may have been missed.", "Real wüstite lacks some of its Fe. This is ideal FeO, starting from the slightly rhombohedral cell that was measured at 10 K."]}, "notes": ["VASP strained the relaxed crystal, in AM05."], "values": {"bulk_modulus_in_GPa": null, "shear_modulus_in_GPa": null, "Young's_modulus_in_GPa": null}, "structure": {"cell": {"a": 2.986, "b": 2.89, "c": 4.328, "beta": 95.98}, "sites": [["Fe", "2e", 0.2021, 0.25, 0.2136], ["O", "2e", 0.2827, 0.25, 0.7241]], "relaxed_in": "AM05", "starting_structure": "a measured one from the Crystallography Open Database"}, "notes_on_the_results": {"notes": ["Stiffness: no result. A strained cell's calculation didn't finish."]}, "run_times": {"this_calculation": ["The learned potential PET-OMat, finite-difference Hessian to precondition DFT's relaxation, 5 runs (8 atoms): 11 to 12 s each on 4 vCPUs (AMD EPYC), summing to 56 s.", "VASP, AM05 relaxation in a fixed cell for the elastic constants, 4 runs (8 atoms, 4,048 k-points, spin-polarised): from 79 min to 2.3 h (both of those: 3 steps) on 16 vCPUs, summing to 7.5 h.", "VASP, AM05 relaxation in a fixed cell for the elastic constants, unfinished (8 atoms, 4,048 k-points, spin-polarised): 8.3 h on 16 vCPUs (AMD EPYC).", "Together these used 253 vCPU-hours."]}}